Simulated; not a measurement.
{"formula": "Mg2CdSeS2", "space_group": "Cmc2_1", "property": "point defect", "of": {"defect": "Al on Mg's site"}, "method": {"name": "DD-RSH-CAM supercell at one k-point, with the atoms held where r²SCAN+rVV10 left them after a search in PBEsol, and corrected for its size", "program": "VASP 6.6.1, with our DFT code for the band gap and the permittivities, and pydefect 0.10.1 for the correction", "known_error": "Seventeen donors' levels were 0.19 eV from measured ones on average, but the six deeper than 0.1 eV were 0.4 off and the worst 1.7."}, "notes": ["Charges from +1 to −1 were calculated, in a supercell of 48 atoms whose images lie 9.7 Å apart. There, at one mean-value k-point, away from Γ, VASP relaxed twelve defect structures with PBEsol, and then, with r²SCAN+rVV10, the best at each charge that the defect held. A relaxation stops, often at its first step in the second functional, once it is predicted to gain under 4 meV more in the first or 8 meV in the second, and that gain is counted. One that runs out of steps may have up to 50 meV left. The size correction (after Kumagai and Oba) uses a static permittivity of 7.0 to 7.7 by axis.", "Only the nearest neighbours are listed, so longer bonds may be left out.", "The remaining notes are on the crystal's structure and ground state.", "The gap in r²SCAN+rVV10 is typically 20 to 30% too narrow, by our tests."], "caution": "Some of these results are doubtful; see the notes after them.", "structure": {"cell": {"a": 12.379, "b": 7.112, "c": 6.644}, "sites": [["Mg", "8b", 0.1739, 0.1601, 0], ["Cd", "4a", 0, 0.3201, 0.4829], ["Se", "4a", 0, 0.3205, 0.8823], ["S", "8b", 0.1735, 0.1604, 0.3684]], "relaxed_in": "r²SCAN+rVV10", "starting_structure": "a calculated one from the Alexandria database"}, "values": {"host_band_gap_eV": 4.28, "stable_charges": [1, -1], "further_charges_may_be_stable": true, "transition_levels": [{"charges": "+1/-1", "above_valence_band_eV": 4.17, "below_conduction_band_eV": 0.11}]}, "ground_state": {"method": "r²SCAN+rVV10", "program": "our DFT code", "energy_above_hull_meV_per_atom": 59, "magnetic_order": "none"}, "notes_on_the_results": {"notes": ["VASP then ran DD-RSH-CAM on three of the defect's structures and on the perfect cell, with the atoms held. Those are the states that were stable in r²SCAN or might become so, and the hybrid hasn't tested any other charge. The valence-band top is the perfect cell's highest level, moved by r²SCAN's step from its k-point to the true top, and the gap of 4.3 eV is DD-RSH-CAM's by our DFT code. DD-RSH-CAM's share of exact exchange falls from 100% at short range to 22% at long range, which is the inverse of the crystal's electronic permittivity, and is half way between at 0.4 Å.", "As the Fermi level rises through the gap, the defect's charge goes from +1 to −1. (+1/−1) lies 4.17 eV above the valence-band top and 0.11 eV below the conduction-band bottom. It takes more than one electron at once, but there the charge 0 lies 0.05 eV higher by a hydrogen-like estimate, so near that a negative U isn't shown.", "Counting from the valence-band top, the study from r²SCAN+rVV10's energies, in HSE06's gap of 3.4 eV, has (+1/0) shallow, about 0.063 eV from the conduction-band bottom by a hydrogen-like model.", "At a charge of +1, it has 3 S at 2.28 Å and 1 Se at 2.41 Å, where Mg had 3 S at 2.44 Å and 1 Se at 2.56 Å. At a charge of −1, it has 3 S at 2.25 to 2.37 Å and 1 Cd at 2.60 Å, where Mg had 3 S at 2.44 Å and 1 Se at 2.56 Å (of which 1 Se is now 3.70 Å away), and lies 1.0 Å off the site, and one S atom has moved 1.2 Å off its site.", "In DD-RSH-CAM some of the charge is in a band at a charge of 0, so that state is left out.", "A charge of 0 came out stable in r²SCAN, and here its energy is only an estimate, so the level that skips it may be false.", "The level (+1/−1) lies so near the conduction-band bottom that the charge −1 may not be stable."]}, "run_times": {"this_property": ["Our DFT code, r²SCAN DFPT permittivity and Born charges with their ground state (12 atoms, 72 k-points, further k-points of its own for the field's response): 50 s on 16 vCPUs (Intel Xeon).", "Our DFT code, RPA@r²SCAN dielectric matrix at one q-point with its ground state (12 atoms, 4 k-points, 1,220 empty bands, 150 eV screening cutoff): 23 s on 16 vCPUs (AMD EPYC).", "Our DFT code, DD-RSH-CAM single point (12 atoms, 36 k-points): 39 s on 16 vCPUs (Intel Xeon 6975P-C).", "Our DFT code, DD-RSH-CAM's screened stand-in single point with band energies (12 atoms, 36 k-points, bands at 1 k-point): 80 s on 16 vCPUs (Intel Xeon).", "Our DFT code, r²SCAN single point, 2 runs (12 atoms): 8 s (36 k-points) and 43 s (128 k-points) on 4 vCPUs.", "Our DFT code, r²SCAN single point with band energies, 3 runs (12 atoms): from 18 s (36 k-points, bands at 4 k-points) to 36 s (36 k-points, bands at 63 k-points) on 4 vCPUs (Intel Xeon), summing to 77 s.", "Our DFT code, HSE06 single point with band energies (12 atoms, 36 k-points, bands at 1 k-point): 70 s on 16 vCPUs (Intel Xeon).", "Our DFT code, r²SCAN DFPT Γ-point phonons, permittivity and Born charges with their ground state (12 atoms, 72 k-points, further k-points of its own for the field's response): 35 s on 16 vCPUs (AMD EPYC).", "pydefect, finite-size charge corrections, 19 runs: 2 to 4 s each on 4 vCPUs, summing to 45 s.", "Its runs, timed or not, include those on the perfect crystal, and the semilocal search for the defect's structures."]}}